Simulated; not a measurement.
{"formula": "Na3WO4Cl", "space_group": "P4/nmm", "property": "large polarons", "method": {"name": "r²SCAN, by Fröhlich's model and Feynman's solution of it, from the band masses, the Born charges and the vibrations at Γ", "program": "dft", "known_error": "In our tests on six simple semiconductors and halides, the electrons' coupling lay within 20% of the value that follows from measurements in five (listed by Devreese, arXiv:cond-mat/0004497) and was half of it in CuCl (whose measured phonon we took from memory), and holes, edges of d or f bands and compounds of Pb, Bi or Po weren't tested."}, "notes": ["Spin–orbit coupling is left out. Where an edge is made of the levels of W, other than s levels, it can change that carrier's mass severalfold, and the other values change with the mass.", "Masses are in electron masses, at the polar phonons' energy from each band edge, and α is the Fröhlich coupling. The model leaves out short-range forces, which can trap a carrier whatever its α.", "The remaining notes are on the crystal's structure and ground state.", "In a wide-gap oxide of Ti, V, Nb, Ta, Mo or W, the gap in r²SCAN is typically 0 to 15% below the measured edge of absorption, by our tests."], "values": {"electron_frohlich_coupling": 3.46, "electron_polaron_binding_meV": 149, "electron_polaron_mass_m_e": 1.5, "hole_frohlich_coupling": null, "hole_polaron_binding_meV": null, "hole_polaron_mass_m_e": null, "mean_longitudinal_polar_phonon_meV": 41}, "structure": {"origin_choice": 2, "cell": {"a": 7.466, "c": 5.31}, "sites": [["Na", "2c", 0.25, 0.25, 0.3536], ["Na", "4d", 0, 0, 0], ["W", "2b", 0.75, 0.25, 0.5], ["O", "8i", 0.25, 0.5593, 0.298], ["Cl", "2c", 0.25, 0.25, 0.8386]], "relaxed_in": "r²SCAN", "starting_structure": "a measured one from the Crystallography Open Database"}, "ground_state": {"method": "r²SCAN", "program": "dft", "energy_above_hull_meV_per_atom": 3, "magnetic_order": "none"}, "notes_on_the_results": {"notes": ["ε∞ is 2.54 and ε₀ is 5.68, and 1/ε∞ − 1/ε₀, as a mean over directions, is 0.218. The longitudinal polar modes that screen most lie between 23 and 111 meV. One mean stands for them only roughly.", "Electrons, at Γ: the conductivity mass is 0.70, and α uses ⟨√m⟩² = 0.70. Summed over the polar modes, α is 3.46, and with a mean phonon of 41 meV the length √(ħ/2mω) is 11.5 Å. The polaron is bound by 149 meV, and its mass is 1.5.", "Holes, at Z: the conductivity mass is 3.6, and α uses ⟨√m⟩² = 14, over 2 bands. Summed over the polar modes, α is 15.31, and with a mean phonon of 41 meV the length √(ħ/2mω) is 2.6 Å. The polaron is bound by 1140 meV, and its mass is 3200. The bands' mixing, which is left out, would make the polaron heavier. By direction and band, the masses run from about 3.7 to 130 or more, so one mass stands for them only roughly. The polaron's binding and mass are unsure, since so strongly coupled a carrier may well trap itself and hop, which a large polaron's model doesn't describe. None of these numbers for the holes counts as a value, since in some directions their band turns back short of the energy at which its mass is fitted, which can make the conductivity mass several times too light, and since in r²SCAN another valley at A, or a flat stretch of the band, lies within 0.05 eV of their edge, and the model leaves that out."]}, "run_times": {"this_property": ["r²SCAN DFPT Γ-point phonons, permittivity and Born charges with their ground state (18 atoms, 45 k-points, further k-points of its own for the field's response): 42 s on 16 vCPUs (AMD EPYC).", "r²SCAN single point with band energies, 2 runs (18 atoms, 45 k-points, bands at 49 k-points): 10 to 11 s each on 16 vCPUs (AMD EPYC).", "r²SCAN single point with band energies, 2 runs (18 atoms, 45 k-points, bands at 16 k-points): 6 to 7 s each on 4 vCPUs (Intel Xeon).", "Together these used 18 vCPU-minutes."]}}